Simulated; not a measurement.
{"formula": "ZnSe", "space_group": "F-43m", "property": "a dopant's or impurity's charge states, levels and formation energy", "of": {"defect": "Cl on Se's site"}, "series": ["Guests on Se's site in ZnSe (F-43m)", "Cl on Se's site in different crystals"], "results": {"r²SCAN": {"method": {"name": "r²SCAN supercell at one k-point, searched from several starting structures in PBEsol, corrected for its size, and set against HSE06's band edges, with the energies of the states that are stable or nearly so from a larger supercell of 128 atoms", "program": "VASP 6.6.1 for the supercells and the alignment of the band edges, and our DFT code for the host's permittivities, gap in HSE06 and competing phases, with our own scripts for the search, the relaxations and the size correction", "known_error": "As it's run here, 16 levels of single donors were 0.12 eV from measured ones on average, or 39% of their mean depth. It gave no value for 4 more, which may be the harder ones. The tests of the method as it's run here weren't blind: the calculation, and our rules for which values count, were refined after results on those cases had been seen, though nothing was fitted to them. With earlier builds and no larger supercell, a blind test missed our pass mark on 20 donors, whose depths were 0.15 eV from measured ones on average (75% of the mean depth). Formation energies were checked only for 8 interstitial 3d metals in Si, and were 0.43 eV (16%) from measured ones on average, and mostly too low.", "formation_energies": "They are VASP's, all lowered by 0.04 eV, which is our DFT code's difference from it on single points at a charge of +1, each with its own elements. That is because VASP's PAW files here are lighter."}, "values": {"host_band_gap_in_HSE06_eV": 2.42, "stable_charges": [1, 0], "transition_levels": [{"charges": "+1/0", "rests_on": "a hydrogen-like model with r²SCAN's band mass", "above_valence_band_eV": 2.4, "below_conduction_band_eV": 0.02, "kind": "shallow donor"}], "formation_energy_with_fermi_level_at_valence_band_top_eV": {"+1": -0.96, "0": 1.44, "-1": 4.3}, "formation_energy_with_fermi_level_in_mid_gap_eV": 0.25, "growth_for_these_energies": {"favours_the_defect": "most", "chemical_potentials_from_elements_at_0_K_eV": {"Cl": -2.07, "Se": -1.7}, "in_equilibrium_with": ["elemental Zn", "solid ZnCl₂ from the Materials Project"]}}, "bader_charges": {"method": "Bader's partition of r²SCAN's density in our DFT code, on VASP's structures and spins, in units of e. They are usually much smaller than formal charges.", "by_the_cell's_charge": {"+1": {"guest": -0.67, "atom_that_it_replaces": -0.84, "nearest_neighbours": [{"element": "Zn", "count": 4, "mean_charge": 0.88, "in_the_perfect_crystal": 0.84}]}}}, "second_code": {"method": "Our DFT code repeated the stable states in r²SCAN as single points on VASP's structures and spins, with its own PAW files and its own energies of the elements. It then searched each for a lower electronic state, with the spin free and the atoms held. The structures, the band edges, any change in a larger supercell and any hydrogen-like estimate are taken from the first calculation, so those aren't checked.", "formation_energy_from_the_elements_in_mid_gap": {"VASP_eV": -0.08, "dft_eV": -0.12}, "search_by_charge": {"+1": "It found no state more than 0.05 eV lower."}}}, "HSE06": {"method": {"name": "HSE06 supercell at one k-point, with the atoms relaxed from where r²SCAN left them after a search in PBEsol, and corrected for its size, with r²SCAN's changes of energy in a larger supercell of 128 atoms", "program": "Our DFT code, after the semilocal runs in VASP 6.6.1, with our own scripts for the search, the relaxations and the size correction", "known_error": "As it's run here, 19 levels of single donors were 0.10 eV from measured ones on average, or 32% of their mean depth. It gave no value for 1 more, which may be the harder ones. The tests of the method as it's run here weren't blind: the calculation, and our rules for which values count, were refined after results on those cases had been seen, though nothing was fitted to them. With an earlier build of VASP, no larger supercell and the atoms held, a blind test missed our pass mark on 20 donors, whose depths were 0.13 eV from measured ones on average (59% of the mean depth)."}, "values": {"host_band_gap_eV": 2.42, "stable_charges": [1, 0], "transition_levels": [{"charges": "+1/0", "rests_on": "a hydrogen-like model with r²SCAN's band mass", "above_valence_band_eV": 2.4, "below_conduction_band_eV": 0.02, "kind": "shallow donor"}]}}, "DD-RSH-CAM": {"method": {"name": "DD-RSH-CAM supercell at one k-point, with the atoms relaxed from where r²SCAN left them after a search in PBEsol, and corrected for its size, with r²SCAN's changes of energy in a larger supercell of 128 atoms", "program": "Our DFT code, after the semilocal runs in VASP 6.6.1, with our own scripts for the search, the relaxations and the size correction", "known_error": "As it's run here, 20 levels of single donors were 0.15 eV from measured ones on average, or 50% of their mean depth, and mostly too deep. The tests of the method as it's run here weren't blind: the calculation, and our rules for which values count, were refined after results on those cases had been seen, though nothing was fitted to them. With an earlier build of VASP, no larger supercell and the atoms held, a blind test missed our pass mark on 17 donors, whose depths were 0.19 eV from measured ones on average (79% of the mean depth)."}, "values": {"host_band_gap_eV": 3.08, "stable_charges": [1, 0], "transition_levels": [{"charges": "+1/0", "rests_on": "a hydrogen-like model with r²SCAN's band mass", "above_valence_band_eV": 3.06, "below_conduction_band_eV": 0.02, "kind": "shallow donor"}]}}}, "agreement": "The functionals r²SCAN, HSE06 and DD-RSH-CAM agree that this defect can turn positive (a donor level), and that it is stable at a charge of +1 and 0. A level counts here however deep it is, and needn't dope the crystal. The one level that can be compared is (+1/0): r²SCAN, HSE06 and DD-RSH-CAM make it shallow by the same hydrogen-like model, and differ by under 1% of the gap. These results aren't independent: the hybrids start from r²SCAN's structures and spins, or from each other's, and try no other charge, and r²SCAN takes HSE06's band edges.", "formation_energy_from_the_elements_in_mid_gap": {"about": "The guest comes from its element at 0 K, and any atom that it replaces returns to its own, so no compound limits their chemical potentials. The Fermi level is in the middle of HSE06's gap, and each method has its own lowest charge there. The elements have r²SCAN's structures and magnetic orders in each method, but for weak moments and moves worth under 0.05 eV, and any change that r²SCAN found in a larger supercell is added in each. Unless it's noted otherwise, the r²SCAN and rev-vdW-DF2 values are VASP's, shifted by our DFT code's difference from it on single points in r²SCAN. The HSE06 value comes from the same code and supercells as its levels, with no dispersion forces. The rev-vdW-DF2 value comes from single points in VASP on r²SCAN's structures and spins, at each charge within 0.5 eV of the lowest in r²SCAN. HSE06's and rev-vdW-DF2's formation energies haven't been checked against measurements.", "r²SCAN": {"program": "VASP, shifted towards our DFT code", "charge": 1, "energy_eV": -0.12}, "HSE06": {"program": "our DFT code", "charge": 1, "energy_eV": -0.04, "by_charge_with_fermi_level_at_valence_band_top_eV": {"+1": -1.25}}, "rev-vdW-DF2": {"program": "VASP, shifted towards our DFT code", "charge": 1, "energy_eV": -0.27}, "agreement": {"on_the_sign": "too near zero to tell", "spread_eV": 0.23, "spread_as_percent_of_the_mean_size": 160}}, "explaining_quantities": {"about": "These are for the first supercell, and the charges that came out stable, except those whose energy is only an estimate. Each functional relaxes from the last one's structure, and stops once it's predicted to gain under 8 meV more (16 in r²SCAN, after its first step), so distances may be a few hundredths of an Å off its own minimum, or still the last one's. One k-point can split bonds that should be equal, by as much as 6% for a soft centre in a narrow gap, and so a splitting of that size doesn't show a real distortion. A guest's move off its site may be false too. Orbitals are Kohn–Sham ones at the supercell's one k-point, which misses the band edges, and count from that functional's own valence-band top with no correction for the cell's charge, so they aren't transition levels. The nearest atoms needn't all be bonded.", "host_band_edges_on_r²SCAN's_structure_with_the_mean_potentials_aligned": {"r²SCAN": {"valence_band_top_eV": 0.0, "conduction_band_bottom_eV": 1.86}, "HSE06": {"valence_band_top_eV": -0.34, "conduction_band_bottom_eV": 2.08}}, "host_static_permittivity_in_r²SCAN_principal_values": [9.5, 9.5, 9.5], "r²SCAN": {"moments_and_shares": "within VASP's atomic spheres", "nearest_atoms_of_the_replaced_atom_Å": {"Zn": [2.45, 2.45, 2.46, 2.46]}, "by_charge": {"+1": {"no_atom_moved_in_this_functional": true, "nearest_atoms_Å": {"Zn": [2.57, 2.58, 2.67, 2.69]}, "guest_off_its_site_Å": 0.04, "largest_move_of_a_host_atom_Å": 0.21, "the_cell's_moment_μB": 0, "highest_filled_orbital": {"eV": -0.16, "percent_on_the_guest": 0}, "lowest_empty_orbital": {"eV": 2.74, "percent_on_the_guest": 4}}}}, "HSE06": {"moments_and_shares": "Hirshfeld's and Voronoi's, in our DFT code", "nearest_atoms_of_the_replaced_atom_Å": {"Zn": [2.45, 2.45, 2.46, 2.46]}, "by_charge": {"+1": {"no_atom_moved_in_this_functional": true, "nearest_atoms_Å": {"Zn": [2.57, 2.58, 2.67, 2.69]}, "guest_off_its_site_Å": 0.04, "largest_move_of_a_host_atom_Å": 0.21, "the_cell's_moment_μB": 0, "highest_filled_orbital": {"eV": -0.2, "percent_on_the_guest": 0}, "lowest_empty_orbital": {"eV": 3.37, "percent_on_the_guest": 5}}}}, "DD-RSH-CAM": {"moments_and_shares": "Hirshfeld's and Voronoi's, in our DFT code", "nearest_atoms_of_the_replaced_atom_Å": {"Zn": [2.45, 2.45, 2.46, 2.46]}, "by_charge": {"+1": {"nearest_atoms_Å": {"Zn": [2.55, 2.55, 2.64, 2.66]}, "guest_off_its_site_Å": 0.03, "largest_move_of_a_host_atom_Å": 0.18, "the_cell's_moment_μB": 0, "highest_filled_orbital": {"eV": -0.2, "percent_on_the_guest": 0}, "lowest_empty_orbital": {"eV": 3.96, "percent_on_the_guest": 6}}}}}, "structure": {"host": {"relaxed_in": "r²SCAN", "relaxed_by": "our DFT code", "cell": {"a": 5.667}, "sites": [["Zn", "4a", 0, 0, 0], ["Se", "4c", 0.25, 0.25, 0.25]], "starting_structure": "a measured one from the Crystallography Open Database"}, "defect_in_r²SCAN": {"supercell_vectors_Å": [[-8.5, 0.0, 8.5], [0.0, 8.5, 8.5], [-8.5, 8.5, 0.0]], "the_16_nearest_atoms_from_the_guest_by_charge_Å": {"+1": [["Zn", -1.5, -1.45, -1.49], ["Zn", 1.5, -1.46, 1.5], ["Zn", 1.53, 1.57, -1.53], ["Zn", -1.54, 1.58, 1.54], ["Se", 0.02, -2.8, -2.83], ["Se", 2.83, -2.8, -0.01], ["Se", -2.83, -2.8, 0.02], ["Se", -0.02, -2.8, 2.84], ["Se", -2.84, 0.05, -2.83], ["Se", 2.84, 0.02, -2.83], ["Se", 2.83, 0.05, 2.84], ["Se", -2.84, 0.01, 2.84], ["Se", 2.84, 2.87, 0.03], ["Se", -0.03, 2.88, -2.83], ["Se", -2.84, 2.88, -0.02], ["Se", 0.02, 2.87, 2.85]]}}}, "notes": {"on all the methods": ["Charges from +1 to −1 were calculated, in a supercell of 54 atoms whose images lie 12.0 Å apart. There, at one mean-value k-point, away from Γ, VASP relaxed 31 defect structures with PBEsol, and then, with r²SCAN, the best at each charge that the defect held. A relaxation stops, often at its first step in the second functional, once it is predicted to gain under 4 meV more in the first or 8 meV in the second (16 after its first step), and that gain is counted. One that runs out of steps may have up to 50 meV left. The size correction (after Kumagai and Oba) uses a static permittivity of 9.5. Of the structures in PBEsol, 16 began from random distortions, at charges of +1 and −1, and one of these came to no usable end. Where PBEsol left other forms near the best there, the lowest few were relaxed in r²SCAN too. Last, four in PBEsol began from the best structure of a nearby charge. That stage found no clearly lower state that is counted.", "At a charge of −1 the extra electrons spread widely from each of the search's usual starting structures that settled in PBEsol, whose conduction band lies too low. So four distorted starting structures were relaxed again at a k-point where that band lies 0.85 eV higher. The lowest structure that kept those electrons localised was relaxed in r²SCAN at the usual k-point, and kept them there too.", "Only the nearest neighbours are listed, so longer bonds may be left out.", "Every value leaves out spin–orbit coupling, which in r²SCAN narrows the host's gap by 0.12 eV (7%).", "The host was relaxed with its symmetry kept. On a coarser k-mesh that both codes took, VASP's gap with the supercell's PAW files differs from our DFT code's in HSE06 by −0.020 eV (−0.8%), and in DD-RSH-CAM by −0.033 eV (−1.1%).", "DD-RSH-CAM's share of exact exchange comes from the electronic permittivity in r²SCAN, and wasn't made self-consistent. Fitted to the screening in the random-phase approximation on r²SCAN's bands, its inverse range is 1.23 Å⁻¹.", "The search can still miss a lower structure. In 91 settled defects of a random sample, twelve further random starting structures at each charge that they held lowered the least energy at some Fermi level by over 0.1 eV in 11, in r²SCAN's first supercell. The median of those falls was 0.4 eV (17% of the gap), and the largest 1.9 eV. Counting unstable charges too, 27 of 424 states fell by over 0.1 eV. This record's values include no such further random structures.", "To scale any error here, 0.1 eV is 4.1% of this crystal's gap in HSE06. The tests and other runs of ours that the methods' notes cite mostly used earlier builds of the programs."], "on r²SCAN": ["Aligned by the mean electrostatic potential, HSE06's valence-band top lies 0.34 eV below r²SCAN's, and its conduction-band bottom 0.22 eV above r²SCAN's, whose gap is 1.86 eV with the supercell's settings. Unless it is said below, a deep level stays put while those edges move, so its depth changes by that edge's shift.", "With r²SCAN, VASP also relaxed the states that are stable or nearly so in a larger supercell, of 128 atoms whose images lie 16.0 Å apart, and corrected them likewise. That changed their energies by 0.00 eV at +1. The results include those changes, while the structures are the first cell's. Any other charge takes the change of the nearest one that was repeated. Counting from the valence-band top, the first cell alone gave (+1/0) shallow, about 0.021 eV from the conduction-band bottom by a hydrogen-like model.", "The level (+1/0) is shallow: no deeper state of its electron was found by a search that began in PBEsol, and a hydrogen-like model with a calculated band mass of 0.14 free-electron masses binds it by roughly 0.021 eV. No negative state was found to be stable in the gap (though the crossing (+1/−1) lies only 0.21 eV inside the conduction band).", "At a charge of +1, it has 4 Zn at 2.57 to 2.69 Å, where Se had 4 Zn at 2.45 Å.", "At a charge of −1 it or the atoms near it can rearrange, but the best such structure that was found misses being stable by 0.44 eV where it comes nearest: it has 3 Zn at 2.34 to 2.75 Å, where Se had 4 Zn at 2.45 Å (of which 1 Zn is now 3.09 Å away), and lies 0.8 Å off the site, and one Zn atom has moved 1.3 Å off its site.", "Cl₂ is taken as no richer than at 1000 K and 1 bar, and all else is at 0 K. With the Fermi level less than 0.96 eV above the valence-band top its energy is below zero, so it would form until it had pushed the Fermi level back.", "HSE06 often makes so wide a gap too narrow, by a few tenths of an eV or, in the widest, by over 2 eV, so levels may lie further from one edge or both than is given, and one just inside the true gap may be missed. The edges' error also passes into the formation energies of charged states, and of those with a shallow or localised carrier.", "The chemical potentials rest on energies at 0 K in r²SCAN, by our DFT code, of the elements, the host and any competing phases, each relaxed within its symmetry and searched for lower magnetic states in small cells. Those phases were picked from lists of known and predicted crystals by earlier calculations and learned potentials' estimates, so one may have been missed. Unmeasured cells that seem to be only the host with a little of the guest weren't counted."], "on HSE06": ["Our DFT code then relaxed the perfect cell and three of the defect's structures in HSE06, on the same lattice. The perfect cell's atoms hardly moved. The valence-band top is the perfect cell's highest level, moved by HSE06's step from its k-point to the true top, and the gap of 2.4 eV is HSE06's by our DFT code.", "At each structure's end our DFT code searched for a lower electronic state, with the net spin free. The atoms were held in that search, so it can miss a state that is lower only once they have moved. For the states that count it found none more than 0.03 eV lower.", "With r²SCAN, VASP also relaxed the states that are stable or nearly so in a larger supercell, of 128 atoms whose images lie 16.0 Å apart, and corrected them likewise. That changed their energies by 0.00 eV at +1. HSE06 wasn't run in that cell, and its energies at those charges are given the same changes. Any other charge takes the change of the nearest one that was repeated.", "As the Fermi level rises through the gap, the defect's charge goes from +1 to 0. (+1/0) is shallow: no deeper state of its electron was found, and a hydrogen-like model with a calculated band mass of 0.14 free-electron masses binds it by roughly 0.021 eV. No negative state was found to be stable in the gap (though the crossing (+1/−1) lies only 0.33 eV inside the conduction band).", "Counting from the valence-band top, the study from r²SCAN's energies, in the same gap, has (+1/0) shallow, about 0.021 eV from the conduction-band bottom by a hydrogen-like model.", "At a charge of +1, it has 4 Zn at 2.57 to 2.69 Å, where Se had 4 Zn at 2.45 Å.", "At a charge of −1 it can rearrange, but the best such structure that was found misses being stable by 0.67 eV where it comes nearest: it has 3 Zn at 2.33 to 2.77 Å, where Se had 4 Zn at 2.45 Å (of which 1 Zn is now 3.06 Å away), and lies 0.8 Å off the site, and one Zn atom has moved 1.2 Å off its site.", "The defect's own relaxation in HSE06 gained 0.00 eV at +1, 0.01 eV at 0 and 0.02 eV at −1.", "A shallow level's depth isn't the hybrid's own, since the model takes the mass and permittivity that the study in r²SCAN used. HSE06 often makes so wide a gap too narrow, by a few tenths of an eV or, in the widest, by over 2 eV, so levels may lie further from one edge or both than is given, and one just inside the true gap may be missed."], "on DD-RSH-CAM": ["Our DFT code then relaxed the perfect cell and three of the defect's structures in DD-RSH-CAM, on the same lattice. The perfect cell's atoms hardly moved. The valence-band top is the perfect cell's highest level, moved by DD-RSH-CAM's step from its k-point to the true top, and the gap of 3.1 eV is DD-RSH-CAM's by our DFT code. DD-RSH-CAM's share of exact exchange falls from 100% at short range to 16% at long range, which is the inverse of the crystal's electronic permittivity, and is half way between at 0.4 Å.", "At each structure's end our DFT code searched for a lower electronic state, with the net spin free. The atoms were held in that search, so it can miss a state that is lower only once they have moved. For the states that count it found none more than 0.03 eV lower.", "With r²SCAN, VASP also relaxed the states that are stable or nearly so in a larger supercell, of 128 atoms whose images lie 16.0 Å apart, and corrected them likewise. That changed their energies by 0.00 eV at +1. DD-RSH-CAM wasn't run in that cell, and its energies at those charges are given the same changes. Any other charge takes the change of the nearest one that was repeated.", "As the Fermi level rises through the gap, the defect's charge goes from +1 to 0. (+1/0) is shallow: no deeper state of its electron was found, and a hydrogen-like model with a calculated band mass of 0.14 free-electron masses binds it by roughly 0.021 eV. No negative state was found to be stable in the gap (though the crossing (+1/−1) lies only 0.09 eV inside the conduction band).", "Counting from the valence-band top, the study from r²SCAN's energies, in HSE06's gap of 2.4 eV, has (+1/0) shallow, about 0.021 eV from the conduction-band bottom by a hydrogen-like model.", "At a charge of +1, it has 4 Zn at 2.55 to 2.66 Å, where Se had 4 Zn at 2.45 Å.", "At a charge of −1 it can rearrange, but the best such structure that was found misses being stable by 0.19 eV where it comes nearest: it has 3 Zn at 2.33 to 2.75 Å, where Se had 4 Zn at 2.45 Å (of which 1 Zn is now 3.04 Å away), and lies 0.8 Å off the site, and one Zn atom has moved 1.2 Å off its site.", "The defect's own relaxation in DD-RSH-CAM gained 0.01 eV at +1, 0.03 eV at 0 and 0.04 eV at −1.", "A shallow level's depth isn't the hybrid's own, since the model takes the mass and permittivity that the study in r²SCAN used."]}, "run_times": ["HSE06 single point, with a search for lower states, in our DFT code (54 atoms): 13 s on one H200.", "HSE06 relaxation, with a search for lower states, in our DFT code, 4 runs (54 atoms): 11 to 20 s each on one H200.", "HSE06 band edges of the host in our DFT code (2 atoms): 9 s on 16 vCPUs (Intel Xeon).", "DD-RSH-CAM single point, with a search for lower states, in our DFT code (54 atoms): 21 s on one H200.", "DD-RSH-CAM relaxation, with a search for lower states, in our DFT code, 4 runs (54 atoms): 12 to 26 s each on one H200.", "DD-RSH-CAM band edges of the host in our DFT code (2 atoms): 11 s on 16 vCPUs (Intel Xeon).", "HSE06 single point of a reference in our DFT code, 2 runs (2 to 3 atoms): 5 to 19 s each on 8 vCPUs (AMD EPYC).", "r²SCAN single point, with a search for lower states, in our DFT code, 2 runs (54 atoms): 35 to 62 s each on 8 vCPUs (AMD EPYC, Intel Xeon).", "r²SCAN single point of a reference in our DFT code, 2 runs (2 to 3 atoms): 3 to 7 s each on 8 vCPUs (AMD EPYC, Intel Xeon)."]}